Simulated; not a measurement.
{"formula": "K4Al3Si3O12Cl", "space_group": "P-43n", "property": "large polarons", "method": {"name": "r²SCAN, by Fröhlich's model and Feynman's solution of it, from the band masses, the Born charges and the vibrations at Γ", "program": "dft", "known_error": "In our tests on six simple semiconductors and halides, the electrons' coupling lay within 20% of the value that follows from measurements in five (listed by Devreese, arXiv:cond-mat/0004497) and was half of it in CuCl (whose measured phonon we took from memory), and holes, edges of d or f bands and compounds of Pb, Bi or Po weren't tested."}, "notes": ["Masses are in electron masses, at the polar phonons' energy from each band edge, and α is the Fröhlich coupling. The model leaves out short-range forces, which can trap a carrier whatever its α.", "The remaining notes are on the crystal's structure and ground state.", "The gap in r²SCAN is typically 20 to 30% too narrow, by our tests."], "values": {"electron_frohlich_coupling": 2.67, "electron_polaron_binding_meV": 164, "electron_polaron_mass_m_e": 0.9, "hole_frohlich_coupling": null, "hole_polaron_binding_meV": null, "hole_polaron_mass_m_e": null, "mean_longitudinal_polar_phonon_meV": 59}, "structure": {"cell": {"a": 9.283}, "sites": [["K", "8e", 0.1878, 0.1878, 0.1878], ["Al", "6c", 0.25, 0.5, 0], ["Si", "6d", 0.25, 0, 0.5], ["O", "24i", 0.0207, 0.3557, 0.6536], ["Cl", "2a", 0, 0, 0]], "relaxed_in": "r²SCAN", "starting_structure": "a calculated one from the Materials Project"}, "ground_state": {"method": "r²SCAN", "program": "dft", "energy_above_hull_meV_per_atom": 3, "magnetic_order": "none"}, "notes_on_the_results": {"notes": ["ε∞ is 2.20 and ε₀ is 4.43, and 1/ε∞ − 1/ε₀, as a mean over directions, is 0.228. The longitudinal polar modes that screen most lie between 23 and 135 meV. One mean stands for them only roughly.", "Electrons, at Γ: the conductivity mass is 0.52, and α uses ⟨√m⟩² = 0.52. Summed over the polar modes, α is 2.67, and with a mean phonon of 59 meV the length √(ħ/2mω) is 11.1 Å. The polaron is bound by 164 meV, and its mass is 0.90.", "Holes, at Γ: the conductivity mass is 7.5, and α uses ⟨√m⟩² = 8.6. Summed over the polar modes, α is 10.82, and with a mean phonon of 59 meV the length √(ħ/2mω) is 2.7 Å. The polaron is bound by 910 meV, and its mass is 1500. The polaron's binding and mass are unsure, since so strongly coupled a carrier may well trap itself and hop, which a large polaron's model doesn't describe. None of these numbers for the holes counts as a value, since their band is so far from a parabola that the fitted conductivity mass may be far too light."]}, "run_times": {"this_property": ["r²SCAN DFPT Γ-point phonons, permittivity and Born charges with their ground state (46 atoms, 3×3×3 k-mesh, further k-points of its own for the field's response): 1.9 min on 16 vCPUs (AMD EPYC).", "r²SCAN single point with band energies (46 atoms, 3×3×3 k-mesh, bands at 49 k-points): 55 s on 16 vCPUs (AMD EPYC).", "Together these used 44 vCPU-minutes."]}}